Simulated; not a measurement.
{"material": "Ge/Si₀.₃₁₂₅Ge₀.₆₅₆₂₅Sn₀.₀₃₁₂₅ on Ge(001)", "family": "junctions of silicon, germanium and tin", "design": {"substrate": "Ge", "face": "001", "first": "Ge", "second": "Si0.3125Ge0.65625Sn0.03125"}, "junction": "Ge/Si₀.₃₁₂₅Ge₀.₆₅₆₂₅Sn₀.₀₃₁₂₅ on Ge(001)", "substrate": "Ge", "face": "001", "method": "VASP. Each layer is strained to the substrate's lattice and relaxed in r²SCAN+rVV10. Its band edges are HSE06's, plus the shift that spin–orbit coupling gives the valence edge in r²SCAN. A superlattice of the two, relaxed in r²SCAN, lines them up. An alloy's conduction edge is the centre of its lowest unfolded valley. Its valence edge comes from the centre of its cell's three top levels, split again by the standard three-band formula, with its parents' calculated splitting under this strain and the cell's own strength of spin–orbit coupling.", "check_against_measurements": {"summary": "Against 19 measured junctions on (001), the barrier for holes missed by 0.10 eV on average, which passed narrowly. Most were measured by only one laboratory each, 17 have pure silicon as one side, and only three differ in tin, by up to 10%. The four barriers for electrons all join silicon to alloys with at most 35% germanium, so those in germanium-rich or tin alloys are unchecked, as are junctions of germanium with its tin alloys, the (110) face and the gaps.", "properties": {"barrier for holes": {"bar": "met", "least_change_taken_as_resolved": "0.2 eV"}, "barrier for electrons": {"bar": "missed, with only four measured junctions against the six needed, though those were 0.05 eV off on average", "least_change_taken_as_resolved": "0.2 eV"}}}, "limits": "The atoms are at rest and the interfaces abrupt. Each layer is taken as coherent and uniform, whether or not it could be grown so. This method's gaps are mostly too small, by up to about 0.3 eV in cubic III–V compounds, 0.5 in cubic II–VI ones and 0.9 in ZnO, so it can close a narrow gap that is really open. Against the centre of the top levels in cells of 256 atoms, in r²SCAN without spin–orbit coupling, an alloy's valence edge was mostly within 0.04 eV, but up to 0.12 too low in alloys of very unlike anions, whose highest, partly localised level lay up to 0.18 above it. The small cell also mixes the valleys, so the conduction edge can lie 0.3 eV above the cell's lowest level, and is then uncertain by about 0.1.", "definition": "A barrier is the step in energy that a carrier meets in passing from the first layer into the second, as the mean of the superlattice's two interfaces. For electrons it is the second layer's conduction edge less the first's, and for holes the first layer's valence edge less the second's.", "barriers_eV": {"HSE06": {"electrons": -0.101, "holes": 0.131}, "HSE06 with spin–orbit coupling": {"electrons": -0.101, "holes": 0.172}}, "alignment_as_calculated": "of type II, with electrons in the second layer and holes in the first, whose edges lie 0.61 eV apart, though its smaller barrier is near enough to zero for the method's error to change the type", "first_layer": {"material": "Ge", "cell": "four atoms", "unstrained_a_by_Vegards_law_A": 5.65, "mean_strain_in_plane_percent": 0.0, "strain_along_growth_axis_percent": 0.0, "mean_tensile_stress_in_plane_GPa": -0.0, "mean_bond_lengths_A": {"Ge–Ge": 2.447}, "band_gap_eV": {"HSE06": 0.812, "HSE06 with spin–orbit coupling": 0.716}, "HSE06_valleys_above_conduction_edge_eV": {"L": [-0.0, -0.0, 0.0, 0.0], "Γ": [0.09], "Δ": [0.24, 0.24, 0.24], "X": [0.44, 0.44, 0.44]}, "r2SCAN_splitting_of_top_two_valence_bands_eV": 0.0, "structure_before_relaxing": {"cell_A": [[3.995, 0.0, 0.0], [0.0, 3.995, 0.0], [0.0, 0.0, 5.65]], "symbols": ["Ge", "Ge", "Ge", "Ge"], "positions_A": [[0.0, 0.0, 0.706], [1.998, 0.0, 2.119], [1.998, 1.998, 3.531], [0.0, 1.998, 4.944]]}, "structure_after_relaxing": {"cell_A": [[3.995, 0.0, 0.0], [0.0, 3.995, 0.0], [0.0, 0.0, 5.65]], "symbols": ["Ge", "Ge", "Ge", "Ge"], "positions_A": [[0.0, 0.0, 0.706], [1.998, 0.0, 2.119], [1.998, 1.998, 3.531], [0.0, 1.998, 4.944]]}}, "second_layer": {"material": "Si0.3125Ge0.65625Sn0.03125", "cell": "one special quasirandom structure of 32 atoms", "unstrained_a_by_Vegards_law_A": 5.61, "mean_strain_in_plane_percent": 0.71, "strain_along_growth_axis_percent": -0.71, "mean_tensile_stress_in_plane_GPa": 1.2, "mean_bond_lengths_A": {"Ge–Ge": 2.452, "Ge–Sn": 2.568, "Si–Ge": 2.415, "Si–Si": 2.374, "Si–Sn": 2.542}, "band_gap_eV": {"HSE06": 0.841, "HSE06 with spin–orbit coupling": 0.786}, "HSE06_valleys_above_conduction_edge_eV": {"Δ": [0.16, 0.16, 0.0], "X": [0.26, 0.27, 0.09], "L": [0.18, 0.19, 0.18, 0.2], "Γ": [0.75]}, "splitting_of_top_two_valence_bands_from_its_parents_under_this_strain_eV": 0.069, "small_cells_own_highest_level_above_the_valence_edge_eV": -0.006, "structure_before_relaxing": {"cell_A": [[7.99, 0.0, 0.0], [0.0, 7.99, 0.0], [0.0, 0.0, 11.145]], "symbols": ["Si", "Ge", "Ge", "Ge", "Ge", "Ge", "Ge", "Ge", "Si", "Si", "Ge", "Ge", "Ge", "Ge", "Ge", "Ge", "Si", "Si", "Si", "Si", "Ge", "Ge", "Ge", "Si", "Ge", "Ge", "Ge", "Si", "Ge", "Si", "Ge", "Sn"], "positions_A": [[0.0, 0.0, 0.697], [1.998, 0.0, 2.09], [1.998, 1.998, 3.483], [0.0, 1.998, 4.876], [0.0, 0.0, 6.269], [1.998, 0.0, 7.662], [1.998, 1.998, 9.056], [0.0, 1.998, 10.449], [0.0, 3.995, 0.697], [1.998, 3.995, 2.09], [1.998, 5.993, 3.483], [0.0, 5.993, 4.876], [0.0, 3.995, 6.269], [1.998, 3.995, 7.662], [1.998, 5.993, 9.056], [0.0, 5.993, 10.449], [3.995, 0.0, 0.697], [5.993, 0.0, 2.09], [5.993, 1.998, 3.483], [3.995, 1.998, 4.876], [3.995, 0.0, 6.269], [5.993, 0.0, 7.662], [5.993, 1.998, 9.056], [3.995, 1.998, 10.449], [3.995, 3.995, 0.697], [5.993, 3.995, 2.09], [5.993, 5.993, 3.483], [3.995, 5.993, 4.876], [3.995, 3.995, 6.269], [5.993, 3.995, 7.662], [5.993, 5.993, 9.056], [3.995, 5.993, 10.449]]}, "structure_after_relaxing": {"cell_A": [[7.99, 0.0, 0.0], [0.0, 7.99, 0.0], [0.0, 0.0, 11.141]], "symbols": ["Si", "Ge", "Ge", "Ge", "Ge", "Ge", "Ge", "Ge", "Si", "Si", "Ge", "Ge", "Ge", "Ge", "Ge", "Ge", "Si", "Si", "Si", "Si", "Ge", "Ge", "Ge", "Si", "Ge", "Ge", "Ge", "Si", "Ge", "Si", "Ge", "Sn"], "positions_A": [[-0.032, 0.009, 0.728], [1.995, 0.023, 2.075], [2.005, 2.026, 3.493], [-0.032, 1.997, 4.837], [-0.0, 0.024, 6.237], [1.991, 0.023, 7.63], [2.024, 1.988, 9.095], [-0.003, 2.002, 10.496], [0.021, 3.988, 0.735], [1.97, 3.976, 2.097], [2.026, 5.967, 3.463], [-0.004, 5.99, 4.862], [-0.035, 3.966, 6.261], [1.994, 3.97, 7.637], [1.91, 5.998, 8.995], [-0.01, 5.989, 10.497], [4.03, 0.119, 0.771], [5.997, 0.049, 2.097], [5.984, 1.972, 3.485], [4.024, 2.001, 4.837], [3.997, 0.002, 6.208], [6.0, 0.017, 7.638], [5.968, 2.025, 9.073], [4.001, 1.977, 10.478], [3.97, 3.879, 0.774], [6.02, 3.953, 2.117], [5.964, 6.025, 3.459], [4.0, 5.988, 4.854], [4.031, 3.991, 6.232], [5.997, 3.975, 7.643], [6.08, 5.961, 8.971], [4.004, 6.013, 10.476]]}}, "superlattice_before_relaxing": {"cell_A": [[7.99, 0.0, 0.0], [0.0, 7.99, 0.0], [0.0, 0.0, 33.661]], "symbols": ["Ge", "Ge", "Ge", "Ge", "Ge", "Ge", "Ge", "Ge", "Ge", "Ge", "Ge", "Ge", "Ge", "Ge", "Ge", "Ge", "Ge", "Ge", "Ge", "Ge", "Ge", "Ge", "Ge", "Ge", "Ge", "Ge", "Ge", "Ge", "Ge", "Ge", "Ge", "Ge", "Ge", "Ge", "Ge", "Ge", "Ge", "Ge", "Ge", "Ge", "Ge", "Ge", "Ge", "Ge", "Ge", "Ge", "Ge", "Ge", "Si", "Ge", "Ge", "Ge", "Ge", "Ge", "Ge", "Ge", "Si", "Si", "Ge", "Ge", "Ge", "Ge", "Ge", "Ge", "Si", "Si", "Si", "Si", "Ge", "Ge", "Ge", "Si", "Ge", "Ge", "Ge", "Si", "Ge", "Si", "Ge", "Sn", "Si", "Ge", "Ge", "Ge", "Si", "Si", "Ge", "Ge", "Si", "Si", "Si", "Si", "Ge", "Ge", "Ge", "Si"], "positions_A": [[7.99, 7.99, 0.706], [1.998, 7.99, 2.119], [1.998, 1.998, 3.531], [7.99, 1.998, 4.944], [7.99, 7.99, 6.356], [1.998, 7.99, 7.769], [1.998, 1.998, 9.181], [7.99, 1.998, 10.594], [7.99, 7.99, 12.006], [1.998, 7.99, 13.419], [1.998, 1.998, 14.831], [7.99, 1.998, 16.244], [7.99, 3.995, 0.706], [1.998, 3.995, 2.119], [1.998, 5.993, 3.531], [7.99, 5.993, 4.944], [7.99, 3.995, 6.356], [1.998, 3.995, 7.769], [1.998, 5.993, 9.181], [7.99, 5.993, 10.594], [7.99, 3.995, 12.006], [1.998, 3.995, 13.419], [1.998, 5.993, 14.831], [7.99, 5.993, 16.244], [3.995, 7.99, 0.706], [5.993, 7.99, 2.119], [5.993, 1.998, 3.531], [3.995, 1.998, 4.944], [3.995, 7.99, 6.356], [5.993, 7.99, 7.769], [5.993, 1.998, 9.181], [3.995, 1.998, 10.594], [3.995, 7.99, 12.006], [5.993, 7.99, 13.419], [5.993, 1.998, 14.831], [3.995, 1.998, 16.244], [3.995, 3.995, 0.706], [5.993, 3.995, 2.119], [5.993, 5.993, 3.531], [3.995, 5.993, 4.944], [3.995, 3.995, 6.356], [5.993, 3.995, 7.769], [5.993, 5.993, 9.181], [3.995, 5.993, 10.594], [3.995, 3.995, 12.006], [5.993, 3.995, 13.419], [5.993, 5.993, 14.831], [3.995, 5.993, 16.244], [7.958, 0.009, 17.678], [1.995, 0.023, 19.025], [2.005, 2.026, 20.443], [7.958, 1.997, 21.787], [7.99, 0.024, 23.187], [1.991, 0.023, 24.58], [2.024, 1.988, 26.045], [7.987, 2.002, 27.446], [0.021, 3.988, 17.685], [1.97, 3.976, 19.047], [2.026, 5.967, 20.413], [7.986, 5.99, 21.812], [7.955, 3.966, 23.211], [1.994, 3.97, 24.587], [1.91, 5.998, 25.945], [7.981, 5.989, 27.447], [4.03, 0.119, 17.721], [5.997, 0.049, 19.047], [5.984, 1.972, 20.435], [4.024, 2.001, 21.787], [3.997, 0.002, 23.158], [6.0, 0.017, 24.588], [5.968, 2.025, 26.023], [4.001, 1.977, 27.428], [3.97, 3.879, 17.724], [6.02, 3.953, 19.067], [5.964, 6.025, 20.409], [4.0, 5.988, 21.804], [4.031, 3.991, 23.182], [5.997, 3.975, 24.593], [6.08, 5.961, 25.921], [4.004, 6.013, 27.426], [7.958, 0.009, 28.819], [1.995, 0.023, 30.165], [2.005, 2.026, 31.584], [7.958, 1.997, 32.928], [0.021, 3.988, 28.826], [1.97, 3.976, 30.187], [2.026, 5.967, 31.554], [7.986, 5.99, 32.953], [4.03, 0.119, 28.862], [5.997, 0.049, 30.188], [5.984, 1.972, 31.576], [4.024, 2.001, 32.927], [3.97, 3.879, 28.865], [6.02, 3.953, 30.208], [5.964, 6.025, 31.549], [4.0, 5.988, 32.945]]}, "superlattice_after_relaxing": {"cell_A": [[7.99, 0.0, 0.0], [0.0, 7.99, 0.0], [0.0, 0.0, 33.661]], "symbols": ["Ge", "Ge", "Ge", "Ge", "Ge", "Ge", "Ge", "Ge", "Ge", "Ge", "Ge", "Ge", "Ge", "Ge", "Ge", "Ge", "Ge", "Ge", "Ge", "Ge", "Ge", "Ge", "Ge", "Ge", "Ge", "Ge", "Ge", "Ge", "Ge", "Ge", "Ge", "Ge", "Ge", "Ge", "Ge", "Ge", "Ge", "Ge", "Ge", "Ge", "Ge", "Ge", "Ge", "Ge", "Ge", "Ge", "Ge", "Ge", "Si", "Ge", "Ge", "Ge", "Ge", "Ge", "Ge", "Ge", "Si", "Si", "Ge", "Ge", "Ge", "Ge", "Ge", "Ge", "Si", "Si", "Si", "Si", "Ge", "Ge", "Ge", "Si", "Ge", "Ge", "Ge", "Si", "Ge", "Si", "Ge", "Sn", "Si", "Ge", "Ge", "Ge", "Si", "Si", "Ge", "Ge", "Si", "Si", "Si", "Si", "Ge", "Ge", "Ge", "Si"], "positions_A": [[7.993, 7.982, 0.723], [2.017, 7.993, 2.103], [2.008, 2.004, 3.514], [7.991, 1.999, 4.925], [7.993, 7.992, 6.349], [1.996, 7.992, 7.777], [1.998, 1.999, 9.197], [7.992, 2.001, 10.614], [7.989, 7.989, 12.021], [1.987, 7.988, 13.442], [1.988, 1.984, 14.87], [7.993, 1.995, 16.316], [7.979, 4.006, 0.706], [2.014, 3.996, 2.083], [2.012, 5.99, 3.513], [7.994, 5.994, 4.925], [7.991, 3.996, 6.349], [1.996, 3.995, 7.776], [1.998, 5.993, 9.195], [7.991, 5.989, 10.611], [7.995, 3.996, 12.037], [1.995, 3.998, 13.469], [1.987, 6.007, 14.88], [7.985, 5.995, 16.323], [3.993, 7.994, 0.64], [5.974, 7.985, 2.1], [5.983, 1.998, 3.514], [3.996, 2.0, 4.944], [3.994, 7.993, 6.363], [5.996, 7.992, 7.776], [5.994, 2.0, 9.196], [3.995, 1.999, 10.619], [3.998, 7.99, 12.04], [6.005, 7.991, 13.453], [6.004, 1.998, 14.872], [3.995, 1.966, 16.271], [4.008, 3.994, 0.637], [5.977, 4.004, 2.107], [5.978, 5.996, 3.527], [3.992, 5.993, 4.952], [3.995, 3.994, 6.363], [5.995, 3.996, 7.774], [5.994, 5.991, 9.194], [3.996, 5.993, 10.617], [3.992, 3.997, 12.042], [5.997, 3.995, 13.453], [6.006, 5.992, 14.869], [4.003, 6.023, 16.272], [7.962, 0.003, 17.69], [2.011, -0.006, 19.005], [2.034, 2.025, 20.393], [7.958, 1.996, 21.725], [7.989, 0.036, 23.163], [1.987, 0.027, 24.568], [2.024, 1.988, 26.042], [7.985, 2.003, 27.442], [0.022, 3.992, 17.685], [1.985, 3.998, 19.017], [2.022, 5.961, 20.418], [7.984, 5.987, 21.812], [7.953, 3.952, 23.188], [1.99, 3.964, 24.575], [1.907, 5.998, 25.933], [7.978, 5.988, 27.441], [4.024, -0.001, 17.659], [5.979, 0.021, 19.018], [5.956, 1.968, 20.384], [4.025, 2.0, 21.771], [3.996, 0.002, 23.146], [6.002, 0.022, 24.575], [5.966, 2.026, 26.018], [4.001, 1.979, 27.427], [3.971, 3.996, 17.652], [6.005, 3.971, 19.036], [5.967, 6.021, 20.408], [4.0, 5.984, 21.799], [4.032, 3.987, 23.172], [5.999, 3.968, 24.579], [6.081, 5.959, 25.907], [4.004, 6.013, 27.423], [7.954, 0.01, 28.812], [1.99, 0.029, 30.157], [1.99, 2.02, 31.596], [7.959, 1.99, 32.986], [0.02, 3.988, 28.826], [1.964, 3.972, 30.193], [2.026, 5.975, 31.543], [7.99, 6.003, 32.945], [4.033, 0.125, 28.861], [6.0, 0.055, 30.191], [5.994, 1.969, 31.597], [4.019, 1.998, 32.923], [3.969, 3.875, 28.872], [6.025, 3.949, 30.218], [5.964, 6.029, 31.549], [3.994, 5.996, 32.938]]}, "run_times": ["r²SCAN+rVV10 relaxation of a strained layer in VASP, 2 runs (4 to 32 atoms): 76 to 1,614 s each on 16 vCPUs (Intel Xeon).", "r²SCAN and HSE06 levels of a strained layer in VASP, 2 runs (4 to 32 atoms): 237 to 2,571 s each on 16 vCPUs (Intel Xeon).", "r²SCAN levels of a strained layer, without and with spin–orbit coupling, in VASP, 2 runs (4 to 32 atoms): 44 to 677 s each on 16 vCPUs (AMD EPYC, Intel Xeon).", "r²SCAN relaxation of the superlattice in VASP (96 atoms): 1,441 s on 60 vCPUs (AMD EPYC)."]}